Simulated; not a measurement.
{"material": "amorphous Si₀.₈Ti₀.₂O₂ on GaN", "family": "amorphous insulators on GaN and silicon carbide", "design": {"channel": "GaN", "host": "Si", "guest": "Ti", "share": 0.2, "nitrogen": 0}, "what": "one periodic stack of amorphous Si₀.₈Ti₀.₂O₂ and GaN(0001), with two interfaces", "formula": "Ga120Ti8H18N120O89Si32", "method": "Quenched from the melt with the learned potential PET-MAD, and partly relaxed in r²SCAN with the channel's inner planes held. The barriers use this stack's line-up, HSE06 edges for the channel, and dielectric-dependent PBE0 edges for the vibrating glass. The channel is two mirrored halves, whose backs are capped with hydrogen and face each other across a gap.", "check_against_measurements": {"summary": "Barriers for holes were compared with 18 photoemission values from three groups, mostly of simple oxides on GaN. A change of insulator within one group's values was 0.63 eV off, against 1.03 eV for predicting no change, but among the metal oxides alone it was hardly better than predicting no change. Barriers for electrons failed the same check (1.6 eV off, no better than no change), and oxynitrides, the interface's own dipole and the other properties are unchecked.", "properties": {"barrier for holes": {"bar": "missed, with an error in a change of 0.63 eV, where 0.5 was allowed and predicting no change gives 1.03", "least_change_taken_as_resolved": "0.65 eV"}}, "failed": {"barrier for electrons": "an error in a change of 1.63 eV, against a bar of 0.50 and 1.60 for predicting no change"}}, "known_limit": "Against 12 measured cases on GaN and SiC, ten of this method's conduction edges were within about 0.8 eV, as often high as low. MgO's was about 3 eV too low, and that of an oxide of Al and Ti 1.5 eV too high. So a change in the barrier for electrons between insulators was no better than predicting none.", "caveats": ["By our own rule, a cell is partly crystallised if its cations' strongest Bragg peak is over half a perfect crystal's. Glassy ones have 0.15 to 0.4 of it, and some lie between.", "The hybrid's gaps of these glasses can miss those of real films by about 2 eV either way. Silica's is 9.9 eV against a measured 8.9 (Afanas'ev and Stesmans, 2000), and MgO's barriers on GaN are 2.3 eV for holes and 0.1 for electrons, against a measured 1.2 and 2.8 (Supardan and colleagues, 2019)."], "against_photoemission": "This very pair wasn't compared. In the check's SiO₂ on GaN, the barrier for holes is within 0.1 eV of the median of 2 series of measurements (whose values span 1.2 eV). This design may miss by another amount.", "quench_ps": 13.8, "partly_crystallised": false, "strongest_bragg_peak_of_the_cations": 0.215, "barriers_ev": {"electrons": 2.196, "holes": 2.407}, "r2scan_gap_at_one_k_point_ev": 2.357, "largest_force_left_ev_angstrom": 0.077, "structure_from_learned_potential": {"lattice_angstrom": [[9.567, 5.524, 0.0], [-9.567, 5.524, 0.0], [0.0, 0.0, 47.496]], "sites_fractional": [["Ga", 0.9967, 0.4983, 0.5889], ["Ga", 0.1639, 0.8359, 0.5914], ["Ga", 0.9893, 0.0081, 0.5884], ["Ga", 0.1684, 0.3355, 0.5906], ["Ga", 0.3284, 0.6694, 0.5912], ["Ga", 0.3324, 0.1637, 0.5912], ["Ga", 0.4976, 0.4951, 0.5912], ["Ga", 0.6571, 0.8222, 0.5908], ["Ga", 0.5004, 0.9974, 0.5914], ["Ga", 0.6673, 0.3319, 0.5906], ["Ga", 0.8308, 0.6572, 0.5933], ["Ga", 0.8403, 0.1616, 0.589], ["N", 0.1612, 0.6692, 0.5768], ["N", 0.3327, 0.9997, 0.5774], ["N", 0.1657, 0.1668, 0.5774], ["N", 0.3318, 0.5028, 0.578], ["N", 0.4967, 0.8304, 0.5768], ["N", 0.4975, 0.3279, 0.5772], ["N", 0.6655, 0.6591, 0.5782], ["N", 0.8182, 0.9871, 0.5747], ["N", 0.6704, 0.1631, 0.5787], ["N", 0.8307, 0.4977, 0.5752], ["N", 0.9952, 0.8374, 0.5803], ["N", 0.0029, 0.3317, 0.5765], ["Ga", 0.1662, 0.6672, 0.5361], ["Ga", 0.3334, 0.0001, 0.5364], ["Ga", 0.1674, 0.1672, 0.536], ["Ga", 0.3334, 0.501, 0.5365], ["Ga", 0.4999, 0.8331, 0.5362], ["Ga", 0.5, 0.3328, 0.5364], ["Ga", 0.6671, 0.6655, 0.5369], ["Ga", 0.8306, 0.9978, 0.5348], ["Ga", 0.6669, 0.1662, 0.5367], ["Ga", 0.8327, 0.5, 0.5356], ["Ga", 0.9989, 0.8328, 0.5371], ["Ga", 0.0008, 0.3335, 0.5356], ["N", 0.0, 0.5, 0.5226], ["N", 0.1667, 0.8333, 0.5226], ["N", 0.0, 0.0, 0.5226], ["N", 0.1667, 0.3333, 0.5226], ["N", 0.3333, 0.6667, 0.5226], ["N", 0.3333, 0.1667, 0.5226], ["N", 0.5, 0.5, 0.5226], ["N", 0.6667, 0.8333, 0.5226], ["N", 0.5, 0.0, 0.5226], ["N", 0.6667, 0.3333, 0.5226], ["N", 0.8333, 0.6667, 0.5226], ["N", 0.8333, 0.1667, 0.5226], ["Ga", 0.0, 0.5, 0.4814], ["Ga", 0.1667, 0.8333, 0.4814], ["Ga", 0.0, 0.0, 0.4814], ["Ga", 0.1667, 0.3333, 0.4814], ["Ga", 0.3333, 0.6667, 0.4814], ["Ga", 0.3333, 0.1667, 0.4814], ["Ga", 0.5, 0.5, 0.4814], ["Ga", 0.6667, 0.8333, 0.4814], ["Ga", 0.5, 0.0, 0.4814], ["Ga", 0.6667, 0.3333, 0.4814], ["Ga", 0.8333, 0.6667, 0.4814], ["Ga", 0.8333, 0.1667, 0.4814], ["N", 0.1667, 0.6667, 0.4679], ["N", 0.3333, 1.0, 0.4679], ["N", 0.1667, 0.1667, 0.4679], ["N", 0.3333, 0.5, 0.4679], ["N", 0.5, 0.8333, 0.4679], ["N", 0.5, 0.3333, 0.4679], ["N", 0.6667, 0.6667, 0.4679], ["N", 0.8333, 1.0, 0.4679], ["N", 0.6667, 0.1667, 0.4679], ["N", 0.8333, 0.5, 0.4679], ["N", 0.0, 0.8333, 0.4679], ["N", 1.0, 0.3333, 0.4679], ["Ga", 0.1667, 0.6667, 0.4267], ["Ga", 0.3333, 1.0, 0.4267], ["Ga", 0.1667, 0.1667, 0.4267], ["Ga", 0.3333, 0.5, 0.4267], ["Ga", 0.5, 0.8333, 0.4267], ["Ga", 0.5, 0.3333, 0.4267], ["Ga", 0.6667, 0.6667, 0.4267], ["Ga", 0.8333, 1.0, 0.4267], ["Ga", 0.6667, 0.1667, 0.4267], ["Ga", 0.8333, 0.5, 0.4267], ["Ga", 0.0, 0.8333, 0.4267], ["Ga", 1.0, 0.3333, 0.4267], ["N", 0.0, 0.5, 0.4132], ["N", 0.1667, 0.8333, 0.4132], ["N", 0.0, 0.0, 0.4132], ["N", 0.1667, 0.3333, 0.4132], ["N", 0.3333, 0.6667, 0.4132], ["N", 0.3333, 0.1667, 0.4132], ["N", 0.5, 0.5, 0.4132], ["N", 0.6667, 0.8333, 0.4132], ["N", 0.5, 0.0, 0.4132], ["N", 0.6667, 0.3333, 0.4132], ["N", 0.8333, 0.6667, 0.4132], ["N", 0.8333, 0.1667, 0.4132], ["Ga", 0.0, 0.5, 0.372], ["Ga", 0.1667, 0.8333, 0.372], ["Ga", 0.0, 0.0, 0.372], ["Ga", 0.1667, 0.3333, 0.372], ["Ga", 0.3333, 0.6667, 0.372], ["Ga", 0.3333, 0.1667, 0.372], ["Ga", 0.5, 0.5, 0.372], ["Ga", 0.6667, 0.8333, 0.372], ["Ga", 0.5, 0.0, 0.372], ["Ga", 0.6667, 0.3333, 0.372], ["Ga", 0.8333, 0.6667, 0.372], ["Ga", 0.8333, 0.1667, 0.372], ["N", 0.1667, 0.6667, 0.3585], ["N", 0.3333, 1.0, 0.3585], ["N", 0.1667, 0.1667, 0.3585], ["N", 0.3333, 0.5, 0.3585], ["N", 0.5, 0.8333, 0.3585], ["N", 0.5, 0.3333, 0.3585], ["N", 0.6667, 0.6667, 0.3585], ["N", 0.8333, 1.0, 0.3585], ["N", 0.6667, 0.1667, 0.3585], ["N", 0.8333, 0.5, 0.3585], ["N", 0.0, 0.8333, 0.3585], ["N", 1.0, 0.3333, 0.3585], ["H", 0.3333, 1.0, 0.3371], ["H", 0.1667, 0.1667, 0.3371], ["H", 0.3333, 0.5, 0.3371], ["H", 0.5, 0.8333, 0.3371], ["H", 0.6667, 0.6667, 0.3371], ["H", 0.6667, 0.1667, 0.3371], ["H", 0.8333, 0.5, 0.3371], ["H", 0.0, 0.8333, 0.3371], ["H", 1.0, 0.3333, 0.3371], ["Ga", 0.9956, 0.5001, 0.004], ["Ga", 0.1634, 0.8308, 0.0017], ["Ga", 0.9946, 0.004, 0.9987], ["Ga", 0.1645, 0.3307, 0.9961], ["Ga", 0.3247, 0.6596, 0.0009], ["Ga", 0.3357, 0.172, 0.9974], ["Ga", 0.5029, 0.4977, 0.9989], ["Ga", 0.6564, 0.8329, 0.0007], ["Ga", 0.4883, 0.9972, 0.9985], ["Ga", 0.6675, 0.3334, 0.0009], ["Ga", 0.8292, 0.6681, 0.002], ["Ga", 0.8292, 0.1635, 0.0062], ["N", 0.1618, 0.6636, 0.0162], ["N", 0.3266, 0.0028, 0.0134], ["N", 0.1653, 0.1668, 0.0121], ["N", 0.3319, 0.4936, 0.0121], ["N", 0.4881, 0.8315, 0.0135], ["N", 0.5017, 0.3318, 0.0139], ["N", 0.6626, 0.6693, 0.0135], ["N", 0.8258, 0.9959, 0.0148], ["N", 0.6606, 0.1615, 0.0133], ["N", 0.8307, 0.502, 0.0157], ["N", 0.9967, 0.8375, 0.0126], ["N", 0.998, 0.3319, 0.0131], ["Ga", 0.167, 0.6671, 0.056], ["Ga", 0.3327, 0.0014, 0.0542], ["Ga", 0.1674, 0.1669, 0.0533], ["Ga", 0.3332, 0.4983, 0.0537], ["Ga", 0.498, 0.8335, 0.0545], ["Ga", 0.4995, 0.3328, 0.0545], ["Ga", 0.6654, 0.6665, 0.0546], ["Ga", 0.8328, 0.998, 0.0556], ["Ga", 0.6642, 0.1657, 0.055], ["Ga", 0.8327, 0.5003, 0.0558], ["Ga", 0.0001, 0.8346, 0.0543], ["Ga", 0.002, 0.334, 0.0551], ["N", 0.0, 0.5, 0.0682], ["N", 0.1667, 0.8333, 0.0682], ["N", 0.0, 0.0, 0.0682], ["N", 0.1667, 0.3333, 0.0682], ["N", 0.3333, 0.6667, 0.0682], ["N", 0.3333, 0.1667, 0.0682], ["N", 0.5, 0.5, 0.0682], ["N", 0.6667, 0.8333, 0.0682], ["N", 0.5, 0.0, 0.0682], ["N", 0.6667, 0.3333, 0.0682], ["N", 0.8333, 0.6667, 0.0682], ["N", 0.8333, 0.1667, 0.0682], ["Ga", 0.0, 0.5, 0.1094], ["Ga", 0.1667, 0.8333, 0.1094], ["Ga", 0.0, 0.0, 0.1094], ["Ga", 0.1667, 0.3333, 0.1094], ["Ga", 0.3333, 0.6667, 0.1094], ["Ga", 0.3333, 0.1667, 0.1094], ["Ga", 0.5, 0.5, 0.1094], ["Ga", 0.6667, 0.8333, 0.1094], ["Ga", 0.5, 0.0, 0.1094], ["Ga", 0.6667, 0.3333, 0.1094], ["Ga", 0.8333, 0.6667, 0.1094], ["Ga", 0.8333, 0.1667, 0.1094], ["N", 0.1667, 0.6667, 0.1228], ["N", 0.3333, 1.0, 0.1228], ["N", 0.1667, 0.1667, 0.1228], ["N", 0.3333, 0.5, 0.1228], ["N", 0.5, 0.8333, 0.1228], ["N", 0.5, 0.3333, 0.1228], ["N", 0.6667, 0.6667, 0.1228], ["N", 0.8333, 1.0, 0.1228], ["N", 0.6667, 0.1667, 0.1228], ["N", 0.8333, 0.5, 0.1228], ["N", 0.0, 0.8333, 0.1228], ["N", 1.0, 0.3333, 0.1228], ["Ga", 0.1667, 0.6667, 0.164], ["Ga", 0.3333, 1.0, 0.164], ["Ga", 0.1667, 0.1667, 0.164], ["Ga", 0.3333, 0.5, 0.164], ["Ga", 0.5, 0.8333, 0.164], ["Ga", 0.5, 0.3333, 0.164], ["Ga", 0.6667, 0.6667, 0.164], ["Ga", 0.8333, 1.0, 0.164], ["Ga", 0.6667, 0.1667, 0.164], ["Ga", 0.8333, 0.5, 0.164], ["Ga", 0.0, 0.8333, 0.164], ["Ga", 1.0, 0.3333, 0.164], ["N", 0.0, 0.5, 0.1775], ["N", 0.1667, 0.8333, 0.1775], ["N", 0.0, 0.0, 0.1775], ["N", 0.1667, 0.3333, 0.1775], ["N", 0.3333, 0.6667, 0.1775], ["N", 0.3333, 0.1667, 0.1775], ["N", 0.5, 0.5, 0.1775], ["N", 0.6667, 0.8333, 0.1775], ["N", 0.5, 0.0, 0.1775], ["N", 0.6667, 0.3333, 0.1775], ["N", 0.8333, 0.6667, 0.1775], ["N", 0.8333, 0.1667, 0.1775], ["Ga", 0.0, 0.5, 0.2187], ["Ga", 0.1667, 0.8333, 0.2187], ["Ga", 0.0, 0.0, 0.2187], ["Ga", 0.1667, 0.3333, 0.2187], ["Ga", 0.3333, 0.6667, 0.2187], ["Ga", 0.3333, 0.1667, 0.2187], ["Ga", 0.5, 0.5, 0.2187], ["Ga", 0.6667, 0.8333, 0.2187], ["Ga", 0.5, 0.0, 0.2187], ["Ga", 0.6667, 0.3333, 0.2187], ["Ga", 0.8333, 0.6667, 0.2187], ["Ga", 0.8333, 0.1667, 0.2187], ["N", 0.1667, 0.6667, 0.2322], ["N", 0.3333, 1.0, 0.2322], ["N", 0.1667, 0.1667, 0.2322], ["N", 0.3333, 0.5, 0.2322], ["N", 0.5, 0.8333, 0.2322], ["N", 0.5, 0.3333, 0.2322], ["N", 0.6667, 0.6667, 0.2322], ["N", 0.8333, 1.0, 0.2322], ["N", 0.6667, 0.1667, 0.2322], ["N", 0.8333, 0.5, 0.2322], ["N", 0.0, 0.8333, 0.2322], ["N", 1.0, 0.3333, 0.2322], ["H", 0.3333, 1.0, 0.2537], ["H", 0.1667, 0.1667, 0.2537], ["H", 0.3333, 0.5, 0.2537], ["H", 0.5, 0.8333, 0.2537], ["H", 0.6667, 0.6667, 0.2537], ["H", 0.6667, 0.1667, 0.2537], ["H", 0.8333, 0.5, 0.2537], ["H", 0.0, 0.8333, 0.2537], ["H", 1.0, 0.3333, 0.2537], ["O", 0.5251, 0.9636, 0.7211], ["O", 0.2109, 0.2696, 0.7882], ["Si", 0.3329, 0.8433, 0.6409], ["O", 0.8249, 0.8044, 0.823], ["Si", 0.362, 0.9049, 0.8533], ["Si", 0.0415, 0.157, 0.9408], ["O", 0.1216, 0.3003, 0.9587], ["O", 0.9133, 0.5854, 0.7914], ["O", 0.1687, 0.3929, 0.7445], ["O", 0.9681, 0.4624, 0.6259], ["Si", 0.267, 0.3386, 0.7575], ["Si", 0.5746, 0.8378, 0.9326], ["O", 0.7908, 0.2335, 0.7076], ["Si", 0.462, 0.3575, 0.941], ["Ti", 0.6351, 0.1505, 0.7288], ["O", 0.7318, 0.3544, 0.9647], ["Si", 0.2101, 0.6363, 0.8912], ["O", 0.4271, 0.8393, 0.9293], ["O", 0.9777, 0.079, 0.8122], ["Si", 0.4031, 0.9761, 0.9319], ["O", 0.034, 0.5259, 0.7493], ["O", 0.2748, 0.0514, 0.6894], ["Si", 0.338, 0.3237, 0.6435], ["O", 0.5257, 0.9877, 0.8599], ["O", 0.826, 0.6386, 0.9637], ["Ti", 0.3716, 0.221, 0.7061], ["O", 0.5981, 0.8136, 0.8466], ["O", 0.4747, 0.9758, 0.6294], ["O", 0.1736, 0.7935, 0.9648], ["Si", 0.4928, 0.6472, 0.8421], ["Si", 0.0283, 0.1951, 0.6467], ["O", 0.6145, 0.283, 0.8688], ["O", 0.5066, 0.5677, 0.8697], ["Ti", 0.81, 0.6944, 0.9207], ["O", 0.5311, 0.2305, 0.7187], ["O", 0.6878, 0.9684, 0.9148], ["O", 0.3624, 0.3278, 0.6771], ["Si", 0.155, 0.651, 0.9521], ["O", 0.1061, 0.5127, 0.87], ["O", 0.0954, 0.93, 0.8216], ["O", 0.8371, 0.5419, 0.919], ["Si", 0.8381, 0.5036, 0.9519], ["O", 0.9422, 0.2502, 0.6637], ["Si", 0.8604, 0.8358, 0.6864], ["O", 0.0024, 0.8452, 0.6743], ["O", 0.9764, 0.8432, 0.9237], ["O", 0.5241, 0.7667, 0.6796], ["O", 0.4344, 0.7336, 0.7763], ["O", 0.0581, 0.4414, 0.7001], ["O", 0.8065, 0.935, 0.6708], ["O", 0.4566, 0.0078, 0.7814], ["O", 0.3577, 0.2254, 0.9601], ["O", 0.3256, 0.0278, 0.8518], ["O", 0.1851, 0.3238, 0.6333], ["Ti", 0.1607, 0.9872, 0.6601], ["Si", 0.6554, 0.9814, 0.8463], ["Si", 0.7965, 0.1164, 0.9008], ["O", 0.9542, 0.899, 0.7735], ["O", 0.3268, 0.5978, 0.8996], ["O", 0.9927, 0.5256, 0.9634], ["Ti", 0.5293, 0.639, 0.7764], ["O", 0.4591, 0.457, 0.6284], ["Si", 0.6112, 0.2393, 0.9013], ["O", 0.923, 0.6882, 0.7432], ["O", 0.9424, 0.1168, 0.6182], ["O", 0.3089, 0.1709, 0.6307], ["O", 0.8485, 0.4383, 0.6726], ["O", 0.2759, 0.2294, 0.7361], ["Si", 0.8595, 0.7903, 0.749], ["O", 0.1049, 0.3361, 0.8321], ["O", 0.3969, 0.4159, 0.9168], ["Si", 0.0127, 0.6455, 0.7635], ["O", 0.6356, 0.7881, 0.6284], ["O", 0.083, 0.1012, 0.6618], ["O", 0.2004, 0.8731, 0.6314], ["O", 0.4667, 0.0392, 0.9625], ["Si", 0.1278, 0.2186, 0.8176], ["O", 0.7577, 0.2389, 0.9062], ["Ti", 0.3385, 0.8244, 0.786], ["O", 0.6736, 0.4876, 0.8351], ["Ti", 0.7935, 0.6635, 0.8473], ["O", 0.0993, 0.557, 0.8165], ["O", 0.1436, 0.1173, 0.9233], ["O", 0.5699, 0.3319, 0.9214], ["Ti", 0.4143, 0.8023, 0.7016], ["O", 0.2628, 0.6083, 0.9647], ["O", 0.1, 0.9676, 0.8779], ["Si", 0.6741, 0.3415, 0.838], ["O", 0.2733, 0.7873, 0.8765], ["O", 0.3289, 0.8258, 0.8234], ["O", 0.7166, 0.6928, 0.6766], ["O", 0.6285, 0.8491, 0.964], ["O", 0.3057, 0.6978, 0.6281], ["O", 0.3289, 0.5926, 0.8387], ["Si", 0.9596, 0.9253, 0.8069], ["O", 0.4235, 0.4704, 0.7608], ["Si", 0.45, 0.5637, 0.9017], ["Si", 0.9489, 0.5436, 0.8216], ["O", 0.1683, 0.774, 0.7706], ["O", 0.2499, 0.9491, 0.9222], ["O", 0.8767, 0.8697, 0.7197], ["O", 0.6873, 0.3468, 0.6284], ["O", 0.2846, 0.6516, 0.7224], ["O", 0.9494, 0.6513, 0.8452], ["O", 0.5885, 0.2285, 0.8136], ["O", 0.8381, 0.3866, 0.8323], ["O", 0.7885, 0.0766, 0.8668], ["Si", 0.908, 0.3428, 0.6858], ["O", 0.2143, 0.1831, 0.8407], ["O", 0.5436, 0.4908, 0.9619], ["O", 0.9517, 0.0293, 0.9628], ["O", 0.698, 0.7142, 0.759], ["O", 0.6751, 0.0428, 0.8143], ["O", 0.5407, 0.6069, 0.8134], ["Si", 0.61, 0.1188, 0.7943], ["O", 0.6983, 0.1852, 0.7657], ["O", 0.781, 0.7014, 0.8841], ["O", 0.5754, 0.6968, 0.9196], ["O", 0.8531, 0.6228, 0.6301], ["O", 0.9444, 0.1698, 0.9162], ["O", 0.4934, 0.0815, 0.9072], ["Si", 0.8374, 0.4726, 0.6394], ["Si", 0.6586, 0.7908, 0.6613], ["Si", 0.1817, 0.0269, 0.8484], ["O", 0.3203, 0.8381, 0.675], ["Si", 0.1244, 0.9719, 0.9118], ["O", 0.1284, 0.6366, 0.9189], ["Si", 0.1406, 0.5065, 0.7289], ["Si", 0.1621, 0.496, 0.8396]]}, "structure_after_r2scan": {"lattice_angstrom": [[9.567, 5.524, 0.0], [-9.567, 5.524, 0.0], [0.0, 0.0, 47.496]], "sites_fractional": [["Ga", 0.9998, 0.5002, 0.5886], ["Ga", 0.1664, 0.8371, 0.5915], ["Ga", 0.9924, 0.0091, 0.5886], ["Ga", 0.1703, 0.3359, 0.5905], ["Ga", 0.3306, 0.6707, 0.5912], ["Ga", 0.3348, 0.1649, 0.5911], ["Ga", 0.5, 0.4965, 0.5909], ["Ga", 0.6602, 0.8236, 0.5906], ["Ga", 0.5028, 0.9987, 0.5911], ["Ga", 0.6708, 0.3334, 0.5911], ["Ga", 0.8329, 0.6588, 0.5932], ["Ga", 0.8418, 0.1614, 0.5891], ["N", 0.1643, 0.6711, 0.5767], ["N", 0.3348, 0.0009, 0.5773], ["N", 0.1686, 0.1682, 0.5773], ["N", 0.3334, 0.5037, 0.578], ["N", 0.4994, 0.8313, 0.5768], ["N", 0.5007, 0.329, 0.5774], ["N", 0.6676, 0.6602, 0.578], ["N", 0.8214, 0.9886, 0.5748], ["N", 0.6725, 0.1644, 0.5786], ["N", 0.8332, 0.4991, 0.5753], ["N", 0.9976, 0.8383, 0.5803], ["N", 0.0041, 0.3321, 0.5768], ["Ga", 0.1667, 0.6677, 0.5361], ["Ga", 0.3337, 0.0003, 0.5363], ["Ga", 0.1678, 0.1674, 0.536], ["Ga", 0.3336, 0.5012, 0.5365], ["Ga", 0.5001, 0.8332, 0.5362], ["Ga", 0.5005, 0.3328, 0.5365], ["Ga", 0.6674, 0.6656, 0.5368], ["Ga", 0.8309, 0.9979, 0.5347], ["Ga", 0.6672, 0.1665, 0.5367], ["Ga", 0.8328, 0.5001, 0.5356], ["Ga", 0.9992, 0.8329, 0.5371], ["Ga", 0.0009, 0.3336, 0.5357], ["N", 0.0, 0.5, 0.5226], ["N", 0.1667, 0.8333, 0.5226], ["N", 0.0, 0.0, 0.5226], ["N", 0.1667, 0.3333, 0.5226], ["N", 0.3333, 0.6667, 0.5226], ["N", 0.3333, 0.1667, 0.5226], ["N", 0.5, 0.5, 0.5226], ["N", 0.6667, 0.8333, 0.5226], ["N", 0.5, 0.0, 0.5226], ["N", 0.6667, 0.3333, 0.5226], ["N", 0.8333, 0.6667, 0.5226], ["N", 0.8333, 0.1667, 0.5226], ["Ga", 0.0, 0.5, 0.4814], ["Ga", 0.1667, 0.8333, 0.4814], ["Ga", 0.0, 0.0, 0.4814], ["Ga", 0.1667, 0.3333, 0.4814], ["Ga", 0.3333, 0.6667, 0.4814], ["Ga", 0.3333, 0.1667, 0.4814], ["Ga", 0.5, 0.5, 0.4814], ["Ga", 0.6667, 0.8333, 0.4814], ["Ga", 0.5, 0.0, 0.4814], ["Ga", 0.6667, 0.3333, 0.4814], ["Ga", 0.8333, 0.6667, 0.4814], ["Ga", 0.8333, 0.1667, 0.4814], ["N", 0.1667, 0.6667, 0.4679], ["N", 0.3333, 1.0, 0.4679], ["N", 0.1667, 0.1667, 0.4679], ["N", 0.3333, 0.5, 0.4679], ["N", 0.5, 0.8333, 0.4679], ["N", 0.5, 0.3333, 0.4679], ["N", 0.6667, 0.6667, 0.4679], ["N", 0.8333, 1.0, 0.4679], ["N", 0.6667, 0.1667, 0.4679], ["N", 0.8333, 0.5, 0.4679], ["N", 0.0, 0.8333, 0.4679], ["N", 1.0, 0.3333, 0.4679], ["Ga", 0.1667, 0.6667, 0.4267], ["Ga", 0.3333, 1.0, 0.4267], ["Ga", 0.1667, 0.1667, 0.4267], ["Ga", 0.3333, 0.5, 0.4267], ["Ga", 0.5, 0.8333, 0.4267], ["Ga", 0.5, 0.3333, 0.4267], ["Ga", 0.6667, 0.6667, 0.4267], ["Ga", 0.8333, 1.0, 0.4267], ["Ga", 0.6667, 0.1667, 0.4267], ["Ga", 0.8333, 0.5, 0.4267], ["Ga", 0.0, 0.8333, 0.4267], ["Ga", 1.0, 0.3333, 0.4267], ["N", 0.0, 0.5, 0.4132], ["N", 0.1667, 0.8333, 0.4132], ["N", 0.0, 0.0, 0.4132], ["N", 0.1667, 0.3333, 0.4132], ["N", 0.3333, 0.6667, 0.4132], ["N", 0.3333, 0.1667, 0.4132], ["N", 0.5, 0.5, 0.4132], ["N", 0.6667, 0.8333, 0.4132], ["N", 0.5, 0.0, 0.4132], ["N", 0.6667, 0.3333, 0.4132], ["N", 0.8333, 0.6667, 0.4132], ["N", 0.8333, 0.1667, 0.4132], ["Ga", 0.0, 0.5, 0.372], ["Ga", 0.1667, 0.8333, 0.372], ["Ga", 0.0, 0.0, 0.372], ["Ga", 0.1667, 0.3333, 0.372], ["Ga", 0.3333, 0.6667, 0.372], ["Ga", 0.3333, 0.1667, 0.372], ["Ga", 0.5, 0.5, 0.372], ["Ga", 0.6667, 0.8333, 0.372], ["Ga", 0.5, 0.0, 0.372], ["Ga", 0.6667, 0.3333, 0.372], ["Ga", 0.8333, 0.6667, 0.372], ["Ga", 0.8333, 0.1667, 0.372], ["N", 0.1667, 0.6667, 0.3585], ["N", 0.3333, 1.0, 0.3585], ["N", 0.1667, 0.1667, 0.3585], ["N", 0.3333, 0.5, 0.3585], ["N", 0.5, 0.8333, 0.3585], ["N", 0.5, 0.3333, 0.3585], ["N", 0.6667, 0.6667, 0.3585], ["N", 0.8333, 1.0, 0.3585], ["N", 0.6667, 0.1667, 0.3585], ["N", 0.8333, 0.5, 0.3585], ["N", 0.0, 0.8333, 0.3585], ["N", 1.0, 0.3333, 0.3585], ["H", 0.3333, 1.0, 0.3371], ["H", 0.1667, 0.1667, 0.3371], ["H", 0.3333, 0.5, 0.3371], ["H", 0.5, 0.8333, 0.3371], ["H", 0.6667, 0.6667, 0.3371], ["H", 0.6667, 0.1667, 0.3371], ["H", 0.8333, 0.5, 0.3371], ["H", 0.0, 0.8333, 0.3371], ["H", 1.0, 0.3333, 0.3371], ["Ga", 0.9995, 0.502, 0.0038], ["Ga", 0.1669, 0.833, 0.0013], ["Ga", 0.9983, 0.0059, 0.9985], ["Ga", 0.1679, 0.3319, 0.9963], ["Ga", 0.3289, 0.6617, 0.0008], ["Ga", 0.3402, 0.1748, 0.997], ["Ga", 0.5061, 0.4993, 0.9987], ["Ga", 0.6598, 0.8342, 0.0003], ["Ga", 0.4923, 0.9995, 0.9984], ["Ga", 0.6712, 0.3354, 0.0007], ["Ga", 0.8321, 0.6695, 0.0012], ["Ga", 0.8318, 0.1651, 0.0057], ["N", 0.1654, 0.6656, 0.0159], ["N", 0.3304, 0.0048, 0.013], ["N", 0.1693, 0.1684, 0.0121], ["N", 0.3351, 0.4954, 0.0121], ["N", 0.4924, 0.8336, 0.0133], ["N", 0.5054, 0.334, 0.0138], ["N", 0.666, 0.6705, 0.0133], ["N", 0.8293, 0.9979, 0.0144], ["N", 0.6638, 0.1637, 0.0133], ["N", 0.8345, 0.5043, 0.0154], ["N", 0.9996, 0.8386, 0.0123], ["N", 0.0011, 0.3333, 0.0128], ["Ga", 0.1674, 0.6674, 0.0558], ["Ga", 0.3331, 0.0018, 0.054], ["Ga", 0.168, 0.1671, 0.0533], ["Ga", 0.3336, 0.4986, 0.0536], ["Ga", 0.4984, 0.8337, 0.0543], ["Ga", 0.4999, 0.333, 0.0543], ["Ga", 0.666, 0.6666, 0.0544], ["Ga", 0.833, 0.9982, 0.0553], ["Ga", 0.6645, 0.1659, 0.0549], ["Ga", 0.833, 0.5007, 0.0556], ["Ga", 0.0002, 0.8345, 0.0541], ["Ga", 0.0022, 0.3342, 0.055], ["N", 0.0, 0.5, 0.0682], ["N", 0.1667, 0.8333, 0.0682], ["N", 0.0, 0.0, 0.0682], ["N", 0.1667, 0.3333, 0.0682], ["N", 0.3333, 0.6667, 0.0682], ["N", 0.3333, 0.1667, 0.0682], ["N", 0.5, 0.5, 0.0682], ["N", 0.6667, 0.8333, 0.0682], ["N", 0.5, 0.0, 0.0682], ["N", 0.6667, 0.3333, 0.0682], ["N", 0.8333, 0.6667, 0.0682], ["N", 0.8333, 0.1667, 0.0682], ["Ga", 0.0, 0.5, 0.1094], ["Ga", 0.1667, 0.8333, 0.1094], ["Ga", 0.0, 0.0, 0.1094], ["Ga", 0.1667, 0.3333, 0.1094], ["Ga", 0.3333, 0.6667, 0.1094], ["Ga", 0.3333, 0.1667, 0.1094], ["Ga", 0.5, 0.5, 0.1094], ["Ga", 0.6667, 0.8333, 0.1094], ["Ga", 0.5, 0.0, 0.1094], ["Ga", 0.6667, 0.3333, 0.1094], ["Ga", 0.8333, 0.6667, 0.1094], ["Ga", 0.8333, 0.1667, 0.1094], ["N", 0.1667, 0.6667, 0.1228], ["N", 0.3333, 1.0, 0.1228], ["N", 0.1667, 0.1667, 0.1228], ["N", 0.3333, 0.5, 0.1228], ["N", 0.5, 0.8333, 0.1228], ["N", 0.5, 0.3333, 0.1228], ["N", 0.6667, 0.6667, 0.1228], ["N", 0.8333, 1.0, 0.1228], ["N", 0.6667, 0.1667, 0.1228], ["N", 0.8333, 0.5, 0.1228], ["N", 0.0, 0.8333, 0.1228], ["N", 1.0, 0.3333, 0.1228], ["Ga", 0.1667, 0.6667, 0.164], ["Ga", 0.3333, 1.0, 0.164], ["Ga", 0.1667, 0.1667, 0.164], ["Ga", 0.3333, 0.5, 0.164], ["Ga", 0.5, 0.8333, 0.164], ["Ga", 0.5, 0.3333, 0.164], ["Ga", 0.6667, 0.6667, 0.164], ["Ga", 0.8333, 1.0, 0.164], ["Ga", 0.6667, 0.1667, 0.164], ["Ga", 0.8333, 0.5, 0.164], ["Ga", 0.0, 0.8333, 0.164], ["Ga", 1.0, 0.3333, 0.164], ["N", 0.0, 0.5, 0.1775], ["N", 0.1667, 0.8333, 0.1775], ["N", 0.0, 0.0, 0.1775], ["N", 0.1667, 0.3333, 0.1775], ["N", 0.3333, 0.6667, 0.1775], ["N", 0.3333, 0.1667, 0.1775], ["N", 0.5, 0.5, 0.1775], ["N", 0.6667, 0.8333, 0.1775], ["N", 0.5, 0.0, 0.1775], ["N", 0.6667, 0.3333, 0.1775], ["N", 0.8333, 0.6667, 0.1775], ["N", 0.8333, 0.1667, 0.1775], ["Ga", 0.0, 0.5, 0.2187], ["Ga", 0.1667, 0.8333, 0.2187], ["Ga", 0.0, 0.0, 0.2187], ["Ga", 0.1667, 0.3333, 0.2187], ["Ga", 0.3333, 0.6667, 0.2187], ["Ga", 0.3333, 0.1667, 0.2187], ["Ga", 0.5, 0.5, 0.2187], ["Ga", 0.6667, 0.8333, 0.2187], ["Ga", 0.5, 0.0, 0.2187], ["Ga", 0.6667, 0.3333, 0.2187], ["Ga", 0.8333, 0.6667, 0.2187], ["Ga", 0.8333, 0.1667, 0.2187], ["N", 0.1667, 0.6667, 0.2322], ["N", 0.3333, 1.0, 0.2322], ["N", 0.1667, 0.1667, 0.2322], ["N", 0.3333, 0.5, 0.2322], ["N", 0.5, 0.8333, 0.2322], ["N", 0.5, 0.3333, 0.2322], ["N", 0.6667, 0.6667, 0.2322], ["N", 0.8333, 1.0, 0.2322], ["N", 0.6667, 0.1667, 0.2322], ["N", 0.8333, 0.5, 0.2322], ["N", 0.0, 0.8333, 0.2322], ["N", 1.0, 0.3333, 0.2322], ["H", 0.3333, 1.0, 0.2537], ["H", 0.1667, 0.1667, 0.2537], ["H", 0.3333, 0.5, 0.2537], ["H", 0.5, 0.8333, 0.2537], ["H", 0.6667, 0.6667, 0.2537], ["H", 0.6667, 0.1667, 0.2537], ["H", 0.8333, 0.5, 0.2537], ["H", 0.0, 0.8333, 0.2537], ["H", 1.0, 0.3333, 0.2537], ["O", 0.5377, 0.977, 0.7203], ["O", 0.231, 0.2909, 0.7886], ["Si", 0.3374, 0.848, 0.6407], ["O", 0.8437, 0.8164, 0.8216], ["Si", 0.3773, 0.9135, 0.8532], ["Si", 0.0547, 0.1609, 0.9405], ["O", 0.135, 0.3037, 0.9586], ["O", 0.9247, 0.5852, 0.7887], ["O", 0.1836, 0.4108, 0.7453], ["O", 0.9813, 0.4785, 0.6259], ["Si", 0.2831, 0.3556, 0.7575], ["Si", 0.5888, 0.8415, 0.9317], ["O", 0.807, 0.2443, 0.7077], ["Si", 0.4736, 0.3612, 0.9406], ["Ti", 0.6485, 0.1634, 0.7282], ["O", 0.7407, 0.3573, 0.9648], ["Si", 0.2241, 0.6449, 0.8908], ["O", 0.4428, 0.8449, 0.9276], ["O", 0.9985, 0.0934, 0.8121], ["Si", 0.4195, 0.9815, 0.9309], ["O", 0.041, 0.539, 0.7444], ["O", 0.2831, 0.0577, 0.6905], ["Si", 0.3426, 0.3265, 0.6436], ["O", 0.5416, 0.994, 0.8589], ["O", 0.8346, 0.6405, 0.9627], ["Ti", 0.3809, 0.2292, 0.7065], ["O", 0.6161, 0.8205, 0.8462], ["O", 0.4798, 0.9797, 0.6292], ["O", 0.1768, 0.7975, 0.9643], ["Si", 0.5083, 0.6548, 0.8414], ["Si", 0.0337, 0.1962, 0.6468], ["O", 0.6376, 0.2944, 0.8686], ["O", 0.5173, 0.5715, 0.8689], ["Ti", 0.8286, 0.6973, 0.919], ["O", 0.5432, 0.2425, 0.7185], ["O", 0.7064, 0.9739, 0.9149], ["O", 0.3714, 0.3333, 0.677], ["Si", 0.1632, 0.657, 0.9517], ["O", 0.1194, 0.5299, 0.8683], ["O", 0.1153, 0.9436, 0.821], ["O", 0.8524, 0.5434, 0.9184], ["Si", 0.8474, 0.5053, 0.9515], ["O", 0.9459, 0.2547, 0.6621], ["Si", 0.8724, 0.8488, 0.6862], ["O", 0.0113, 0.853, 0.6737], ["O", 0.9939, 0.8463, 0.9225], ["O", 0.5357, 0.7809, 0.6789], ["O", 0.4464, 0.7426, 0.7766], ["O", 0.0775, 0.443, 0.6981], ["O", 0.8185, 0.9461, 0.6698], ["O", 0.468, 0.0129, 0.7817], ["O", 0.3713, 0.227, 0.9595], ["O", 0.3441, 0.0387, 0.8519], ["O", 0.1901, 0.3256, 0.6332], ["Ti", 0.1724, 0.9963, 0.6605], ["Si", 0.6717, 0.9881, 0.8456], ["Si", 0.8124, 0.1217, 0.9004], ["O", 0.9756, 0.9175, 0.7728], ["O", 0.332, 0.594, 0.899], ["O", 0.0021, 0.5288, 0.963], ["Ti", 0.5459, 0.6529, 0.776], ["O", 0.4638, 0.4584, 0.6281], ["Si", 0.6287, 0.2476, 0.9011], ["O", 0.9343, 0.7043, 0.7422], ["O", 0.9498, 0.1164, 0.6183], ["O", 0.3126, 0.1727, 0.6308], ["O", 0.8637, 0.4486, 0.6728], ["O", 0.286, 0.2423, 0.7362], ["Si", 0.8767, 0.8107, 0.7485], ["O", 0.1231, 0.3466, 0.8336], ["O", 0.4098, 0.4192, 0.916], ["Si", 0.0232, 0.6549, 0.7612], ["O", 0.6464, 0.7929, 0.6282], ["O", 0.0937, 0.1103, 0.6632], ["O", 0.2055, 0.8784, 0.6313], ["O", 0.4788, 0.039, 0.9619], ["Si", 0.148, 0.2332, 0.8179], ["O", 0.7733, 0.2438, 0.9065], ["Ti", 0.3472, 0.8301, 0.7861], ["O", 0.6916, 0.4959, 0.834], ["Ti", 0.8132, 0.6729, 0.8453], ["O", 0.1149, 0.5609, 0.8141], ["O", 0.1575, 0.1202, 0.9235], ["O", 0.5852, 0.3394, 0.9211], ["Ti", 0.4262, 0.816, 0.701], ["O", 0.2741, 0.6187, 0.9642], ["O", 0.1175, 0.9786, 0.8772], ["Si", 0.6919, 0.3497, 0.8374], ["O", 0.2936, 0.7982, 0.877], ["O", 0.3355, 0.8317, 0.8235], ["O", 0.7271, 0.7051, 0.6774], ["O", 0.6371, 0.8459, 0.9633], ["O", 0.3105, 0.7022, 0.6281], ["O", 0.3454, 0.6047, 0.8377], ["Si", 0.98, 0.94, 0.8063], ["O", 0.4414, 0.4864, 0.7593], ["Si", 0.4598, 0.5662, 0.9008], ["Si", 0.9644, 0.5484, 0.819], ["O", 0.179, 0.7797, 0.7694], ["O", 0.266, 0.9542, 0.9212], ["O", 0.8932, 0.8906, 0.7191], ["O", 0.6995, 0.3481, 0.6286], ["O", 0.2986, 0.6624, 0.721], ["O", 0.9683, 0.6608, 0.8419], ["O", 0.6026, 0.2336, 0.8137], ["O", 0.8546, 0.3934, 0.8307], ["O", 0.8036, 0.0828, 0.8665], ["Si", 0.922, 0.3508, 0.6852], ["O", 0.2361, 0.1958, 0.8401], ["O", 0.5509, 0.4932, 0.9619], ["O", 0.9621, 0.0331, 0.9622], ["O", 0.7157, 0.7379, 0.7588], ["O", 0.6902, 0.0486, 0.8134], ["O", 0.5577, 0.615, 0.8127], ["Si", 0.6226, 0.1243, 0.794], ["O", 0.7085, 0.1925, 0.7652], ["O", 0.7983, 0.7041, 0.8827], ["O", 0.5855, 0.7009, 0.9179], ["O", 0.8517, 0.625, 0.6302], ["O", 0.9619, 0.1757, 0.9152], ["O", 0.51, 0.0897, 0.9065], ["Si", 0.8466, 0.4797, 0.6397], ["Si", 0.67, 0.8008, 0.6611], ["Si", 0.2013, 0.0393, 0.8479], ["O", 0.3265, 0.8471, 0.6748], ["Si", 0.1413, 0.9782, 0.911], ["O", 0.1412, 0.6441, 0.9184], ["Si", 0.1543, 0.5168, 0.7271], ["Si", 0.1786, 0.5082, 0.8387]]}, "definitions": "The barrier for holes is the channel's valence edge less the insulator's, and that for electrons is the insulator's conduction edge less the channel's. By our own rule, the glass's valence edge passes over one filled level for every 20 anions, which in oxides usually puts it 0.2 to 0.7 eV under the highest, and with nitrogen can put it further. Its conduction edge passes over up to as many empty levels that are spread over fewer than ten atoms.", "run_times": ["r²SCAN and HSE06 on the channel's crystal (4 atoms): 11 s on 16 vCPUs (Intel Xeon).", "melt, quench and vibrations of the glass with PET-MAD, 6 runs (120 atoms): 1,881 to 2,859 s each on 4 vCPUs (AMD EPYC).", "r²SCAN relaxation of the glass in the DFT code, 6 runs (120 atoms): 203 to 392 s each on 16 vCPUs (AMD EPYC).", "levels of the glass in the DFT code, once with HSE06 and twice with dielectric-dependent PBE0, 6 runs (120 atoms): 291 to 526 s each on 16 vCPUs (AMD EPYC, Intel Xeon).", "melt and quench of the insulator on the channel with PET-MAD, 10 runs (297 atoms): 1,023 to 2,937 s each on 16 vCPUs (AMD EPYC, Intel Xeon).", "r²SCAN relaxation of the stack in the DFT code, 10 runs (387 atoms): 346 to 816 s each on 16 vCPUs (AMD EPYC, Intel Xeon)."]}